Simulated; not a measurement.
{"formula": "C3H12N12O2", "space_group": "P-1", "property": "electric field gradients and quadrupole couplings", "method": {"name": "r²SCAN+rVV10", "program": "dft", "known_error": "In our tests on 74 crystals, 83 quadrupole couplings of various elements lay typically 10% from the measured ones, and within 25% four times in five, though small ones can be far off."}, "notes": ["The gradients are for atoms at rest. Vzz is the tensor's principal value of largest size. A coupling is the size of eQVzz/h, for the isotope's tabulated quadrupole moment Q (Stone, IAEA, INDC(NDS)-0833, 2021). A site's number counts its element's sites in the structure's order.", "Our tests had no ²H, and no ¹⁴N in a molecule. Where water or a CH₃, NH₃ or NH₄ group turns, a measured coupling is an average, and can be far smaller.", "The remaining notes are on the crystal's structure and ground state.", "In a crystal of molecules, the gap in r²SCAN+rVV10 was typically 35 to 45% narrower than by G₀W₀ in our tests."], "caution": "Some of these results are doubtful; see the notes after them.", "values": {"sites": {"C1": {"Vzz_1e21_V_per_m2": 2.26, "asymmetry": 0.11}, "C2": {"Vzz_1e21_V_per_m2": 4.21, "asymmetry": 0.2}, "C3": {"Vzz_1e21_V_per_m2": -1.23, "asymmetry": 0.47}, "H1": {"Vzz_1e21_V_per_m2": 2.73, "asymmetry": 0.08, "isotope": "2H", "quadrupole_coupling_size_MHz": 0.189, "highest_NQR_line_MHz": 0.145}, "H2": {"Vzz_1e21_V_per_m2": 2.9, "asymmetry": 0.21, "isotope": "2H", "quadrupole_coupling_size_MHz": 0.2, "highest_NQR_line_MHz": 0.161}, "H3": {"Vzz_1e21_V_per_m2": 3.36, "asymmetry": 0.17, "isotope": "2H", "quadrupole_coupling_size_MHz": 0.232, "highest_NQR_line_MHz": 0.184}, "H4": {"Vzz_1e21_V_per_m2": 3.49, "asymmetry": 0.18, "isotope": "2H", "quadrupole_coupling_size_MHz": 0.241, "highest_NQR_line_MHz": 0.191}, "H5": {"Vzz_1e21_V_per_m2": 2.54, "asymmetry": 0.08, "isotope": "2H", "quadrupole_coupling_size_MHz": 0.176, "highest_NQR_line_MHz": 0.135}, "H6": {"Vzz_1e21_V_per_m2": 3.36, "asymmetry": 0.19, "isotope": "2H", "quadrupole_coupling_size_MHz": 0.232, "highest_NQR_line_MHz": 0.185}, "H7": {"Vzz_1e21_V_per_m2": 3.23, "asymmetry": 0.18, "isotope": "2H", "quadrupole_coupling_size_MHz": 0.223, "highest_NQR_line_MHz": 0.177}, "H8": {"Vzz_1e21_V_per_m2": 2.75, "asymmetry": 0.08, "isotope": "2H", "quadrupole_coupling_size_MHz": 0.19, "highest_NQR_line_MHz": 0.146}, "H9": {"Vzz_1e21_V_per_m2": 3.29, "asymmetry": 0.19, "isotope": "2H", "quadrupole_coupling_size_MHz": 0.227, "highest_NQR_line_MHz": 0.181}, "H10": {"Vzz_1e21_V_per_m2": 3.44, "asymmetry": 0.19, "isotope": "2H", "quadrupole_coupling_size_MHz": 0.238, "highest_NQR_line_MHz": 0.189}, "H11": {"Vzz_1e21_V_per_m2": 3.35, "asymmetry": 0.15, "isotope": "2H", "quadrupole_coupling_size_MHz": 0.232, "highest_NQR_line_MHz": 0.182}, "H12": {"Vzz_1e21_V_per_m2": 3.23, "asymmetry": 0.18, "isotope": "2H", "quadrupole_coupling_size_MHz": 0.223, "highest_NQR_line_MHz": 0.178}, "O1": {"Vzz_1e21_V_per_m2": 21.6, "asymmetry": 0.85, "isotope": "17O", "quadrupole_coupling_size_MHz": 13.4, "highest_NQR_line_MHz": 3.62}, "O2": {"Vzz_1e21_V_per_m2": 21.8, "asymmetry": 0.82, "isotope": "17O", "quadrupole_coupling_size_MHz": 13.5, "highest_NQR_line_MHz": 3.67}, "N1": {"Vzz_1e21_V_per_m2": -11.0, "asymmetry": 0.56, "Vzz_axis": "at 82° to the line to its nearest atom, an H", "isotope": "14N", "quadrupole_coupling_size_MHz": 5.42, "highest_NQR_line_MHz": 4.81}, "N2": {"Vzz_1e21_V_per_m2": -12.1, "asymmetry": 0.82, "Vzz_axis": "at 65° to the line to its nearest atom, an H", "isotope": "14N", "quadrupole_coupling_size_MHz": 5.98, "highest_NQR_line_MHz": 5.71}, "N3": {"Vzz_1e21_V_per_m2": -10.8, "asymmetry": 0.51, "Vzz_axis": "at 85° to the line to its nearest atom, an H", "isotope": "14N", "quadrupole_coupling_size_MHz": 5.32, "highest_NQR_line_MHz": 4.67}, "N4": {"Vzz_1e21_V_per_m2": -11.5, "asymmetry": 0.46, "Vzz_axis": "at 85° to the line to its nearest atom, an H", "isotope": "14N", "quadrupole_coupling_size_MHz": 5.68, "highest_NQR_line_MHz": 4.91}, "N5": {"Vzz_1e21_V_per_m2": -6.27, "asymmetry": 0.5, "Vzz_axis": "at 89° to its shortest bond (to N)", "isotope": "14N", "quadrupole_coupling_size_MHz": 3.1, "highest_NQR_line_MHz": 2.71}, "N6": {"Vzz_1e21_V_per_m2": 9.87, "asymmetry": 0.23, "Vzz_axis": "at 21° to its shortest bond (to N)", "isotope": "14N", "quadrupole_coupling_size_MHz": 4.88, "highest_NQR_line_MHz": 3.94}, "N7": {"Vzz_1e21_V_per_m2": -11.9, "asymmetry": 0.83, "Vzz_axis": "at 64° to the line to its nearest atom, an H", "isotope": "14N", "quadrupole_coupling_size_MHz": 5.9, "highest_NQR_line_MHz": 5.64}, "N8": {"Vzz_1e21_V_per_m2": -8.24, "asymmetry": 0.81, "Vzz_axis": "at 45° to its shortest bond (to N)", "isotope": "14N", "quadrupole_coupling_size_MHz": 4.07, "highest_NQR_line_MHz": 3.88}, "N9": {"Vzz_1e21_V_per_m2": 1.17, "asymmetry": 0.79, "Vzz_axis": "towards a neighbouring O", "isotope": "14N", "quadrupole_coupling_size_MHz": 0.577, "highest_NQR_line_MHz": 0.547}, "N10": {"Vzz_1e21_V_per_m2": -11.8, "asymmetry": 0.89, "Vzz_axis": "at 63° to the line to its nearest atom, an H", "isotope": "14N", "quadrupole_coupling_size_MHz": 5.85, "highest_NQR_line_MHz": 5.68}, "N11": {"Vzz_1e21_V_per_m2": -9.02, "asymmetry": 0.45, "Vzz_axis": "at 55° to its shortest bond (to N)", "isotope": "14N", "quadrupole_coupling_size_MHz": 4.46, "highest_NQR_line_MHz": 3.84}, "N12": {"Vzz_1e21_V_per_m2": -7.91, "asymmetry": 0.75, "Vzz_axis": "at 43° to its shortest bond (to C)", "isotope": "14N", "quadrupole_coupling_size_MHz": 3.91, "highest_NQR_line_MHz": 3.67}}}, "structure": {"cell": {"a": 6.708, "b": 7.832, "c": 10.4, "alpha": 102.53, "beta": 104.51, "gamma": 100.92}, "sites": [["C", "2i", 0.0343, 0.4931, 0.1843], ["C", "2i", 0.1746, 0.7158, 0.5054], ["C", "2i", 0.269, 0.0362, 0.6593], ["H", "2i", 0.0063, 0.6608, 0.4469], ["H", "2i", 0.0544, 0.746, 0.7725], ["H", "2i", 0.1861, 0.3732, 0.876], ["H", "2i", 0.2046, 0.7886, 0.0553], ["H", "2i", 0.2085, 0.6806, 0.603], ["H", "2i", 0.2085, 0.8711, 0.217], ["H", "2i", 0.2623, 0.2147, 0.1638], ["H", "2i", 0.2735, 0.6649, 0.4457], ["H", "2i", 0.3172, 0.2838, 0.335], ["H", "2i", 0.3404, 0.599, 0.1928], ["H", "2i", 0.3677, 0.4895, 0.7394], ["H", "2i", 0.4368, 0.6545, 0.8839], ["O", "2i", 0.2697, 0.0256, 0.9861], ["O", "2i", 0.4154, 0.2463, 0.9157], ["N", "2i", 0.0727, 0.3539, 0.232], ["N", "2i", 0.1411, 0.7643, 0.1305], ["N", "2i", 0.16, 0.4809, 0.8412], ["N", "2i", 0.1878, 0.6082, 0.162], ["N", "2i", 0.2299, 0.9113, 0.5369], ["N", "2i", 0.2325, 0.9741, 0.7657], ["N", "2i", 0.2739, 0.3197, 0.2456], ["N", "2i", 0.2608, -0.0024, 0.4428], ["N", "2i", 0.3085, 0.0863, 0.8911], ["N", "2i", 0.3135, 0.581, 0.7981], ["N", "2i", 0.3173, 0.1688, 0.5054], ["N", "2i", 0.3259, 0.2, 0.6397]], "relaxed_in": "r²SCAN+rVV10", "starting_structure": "a measured one from the Crystallography Open Database"}, "ground_state": {"method": "r²SCAN+rVV10", "program": "dft", "energy_above_hull_meV_per_atom": 367, "magnetic_order": "none"}, "notes_on_the_results": {"notes": ["By Löwdin's projections, N10's p orbital along the axis of Vzz holds 1.78 electrons, and the two across it 1.17 each on average; N2's p orbital along the axis of Vzz holds 1.79 electrons, and the two across it 1.17 each on average; N7's p orbital along the axis of Vzz holds 1.79 electrons, and the two across it 1.17 each on average. These counts move charge from anions to cations, so they compare only between sites with like neighbours, and to about 0.03 electron. In our tests such counts followed large changes of a gradient, but not always those of about 10%.", "Where the asymmetry is near 1, Vzz's sign and axis say little.", "The remaining notes are on the crystal's structure and ground state.", "Its volume ends 5% smaller than in the measured structure from which it began. The calculation leaves out thermal and zero-point expansion."]}, "run_times": {"this_property": ["r²SCAN+rVV10 single point with electric field gradients (58 atoms, 84 k-points): 35 s on 16 vCPUs (Intel Xeon).", "r²SCAN+rVV10 single point (58 atoms, 84 k-points): 49 s on 16 vCPUs (Intel Xeon).", "Together these used 22 vCPU-minutes."]}}